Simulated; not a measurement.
{"formula": "CoNb2O6", "space_group": "P4_2/mnm", "property": "relaxed structure and formation energy", "method": {"name": "r²SCAN+U (U = 2.3 eV on Co)", "program": "dft", "known_error": "On oxides and halides with a U in our tests, it missed measured formation enthalpies by 0.03 eV per atom and volumes by 1% on average. Its competing phases and elements may have used any of our builds. Put on one zero, their energies agreed within 0.13 meV per atom in nine of ten, but about one magnetic run in fifty ended in another state."}, "notes": ["A learned potential took the relaxation's first steps, and DFT finished it. No distortion of lower symmetry was looked for, except any that an order of spins or orbitals brings, so the crystal may be unstable against one.", "The hull is built from a list of measured and predicted phases of these elements, in the same method. Most of those were relaxed by a learned potential and then loosely by DFT, which in a few left the potential's cell as it was.", "The energies of the metals with a U, and of O₂, F₂ and Cl₂, each have a shift that is fitted to measured formation enthalpies.", "A label such as O1 counts that element's sites, in the structure's order.", "The formation energy is relative to Co's fitted energy, bcc Nb and O₂'s fitted energy.", "The relaxed crystal is itself among the listed phases, one from the Materials Project.", "Its gap is called direct or indirect in the zone of the magnetic cell, which is twice as large as the crystal's primitive cell and folds its bands.", "In our tests on oxides, the gap in r²SCAN with a U missed measured ones by 0.5 eV on average, and was about as often too wide as too narrow.", "r²SCAN+U can choose the wrong magnetic order, or give one to a crystal that really has none."], "caution": "Some of these results are doubtful; see the notes after them.", "values": {"formation_energy_eV_per_atom": -2.64, "energy_above_hull_meV_per_atom": 24, "band_gap_eV": 2.42, "gap_is_direct": false, "least_direct_gap_eV": 2.44, "density_g_per_cm3": 5.48, "volume_Å3_per_atom": 11.47, "magnetic_order": "antiferromagnetic", "kind_of_order_is_decided_in_this_method": true, "net_moment_μB_per_formula_unit": 0.0, "dimensions_of_bonding": 3, "is_polar": false, "nearest_neighbours_Å": {"Nb–O": 1.97, "Co–O": 2.09}, "neighbours": {"Co": "6 O (2 at 2.09 and 4 at 2.12 Å) [CoO₆ octahedron, angles 81 to 99°]", "Nb": "6 O (2 at 1.97, 2 at 1.99 and 2 at 2.00 Å) [NbO₆ octahedron, angles 79 to 96°]", "O1": "2 Nb at 2.00 Å and 1 Co at 2.09 Å", "O2": "2 Nb at 1.97 and 1.99 Å and 1 Co at 2.12 Å"}, "shortest_distances_of_other_pairs_Å": {"Co–Nb": 3.03, "Nb–Nb": 3.09}, "lowest_mixture_of_other_formulas": [{"formula": "Nb2O5", "space_group": "C2/c", "share_of_atoms": 0.583, "formation_energy_eV_per_atom": -2.995, "structure_is_from": "the Materials Project"}, {"formula": "Co4Nb2O9", "space_group": "P-3c1", "share_of_atoms": 0.417, "formation_energy_eV_per_atom": -2.091}], "energy_above_that_mixture_meV_per_atom": -22}, "measured": ["Measured on CoNb2O6 (Pbcn): density 5.56 g/cm³.", "Measured on Nb2CoO6 (Pbcn): volume 11.32 Å³/atom (diffraction)."], "structure": {"cell": {"a": 4.753, "c": 9.141}, "sites": [["Co", "2a", 0, 0, 0], ["Nb", "4e", 0, 0, 0.331], ["O", "4f", 0.311, 0.311, 0], ["O", "8j", 0.2958, 0.2958, 0.324]], "relaxed_in": "r²SCAN+U (U = 2.3 eV on Co)", "before_relaxation": {"source": "a calculated one from the Materials Project", "space_group": "P4_2/mnm", "cell": {"a": 4.829, "c": 9.211}, "sites": [["Co", "2a", 0, 0, 0], ["Nb", "4e", 0, 0, 0.3306], ["O", "4f", 0.3099, 0.3099, 0], ["O", "8j", 0.2964, 0.2964, 0.325]]}}, "notes_on_the_results": {"notes": ["Through its 6 O, Co shares edges with 2 Nb, and corners with 8 Nb. Through its 6 O, Nb shares edges with 1 Co and 1 Nb, and corners with 4 Co and 4 Nb (Nb–O–Nb 136°).", "The crystal lies 24 meV per atom above another structure of this formula, a measured one (COD 8103680) in space group Pbcn. That structure has a formation energy of −2.664 eV per atom and 11.4 Å³ per atom, and is listed with 36 atoms in its primitive cell. On its own mesh of k-points, that structure's gap is 2.9 eV in r²SCAN+U (a full calculation may find another magnetic order, and a gap that differs by about 1 eV).", "Occupations of the d shells' natural orbitals, out of 1 for each spin, with U = 2.3 eV on Co: Co, majority 1.00 × 2, 0.99 × 2, 0.98 and minority 0.99, 0.98, 0.12, 0.11, 0.04.", "The electrons with a U may settle in several states, and this is the lowest that a search found in this cell."]}, "run_times": {"relaxation_and_ground_state": ["The learned potential PET-OMat, first guess at the structure, which DFT may not use (18 atoms): 8 s on 4 vCPUs (Intel Xeon).", "r²SCAN+U single point, 2 runs (spin-polarised): 3 s (18 atoms, 75 k-points) and 3 s (36 atoms, 96 k-points) on one H100 GPU.", "r²SCAN+U single point, 5 runs (spin-polarised): from 13 s (18 atoms, 75 k-points) to 41 s (36 atoms, 12 k-points, light settings) on 4 vCPUs (Intel Xeon), summing to 1.8 min.", "r²SCAN+U single point (36 atoms, 96 k-points, spin-polarised): 34 s on 16 vCPUs (AMD EPYC).", "r²SCAN+U search for the lowest filling of the orbitals, 2 runs (spin-polarised, light settings): 27 s (36 atoms, 12 k-points) and 1.7 min (18 atoms, 18 k-points) on 4 vCPUs (Intel Xeon 6975P-C).", "r²SCAN+U relaxation (18 atoms, 75 k-points, spin-polarised, 6 steps): 16 s on 4 vCPUs (Intel Xeon 6975P-C).", "r²SCAN+U single point, 5 runs (light settings): from 10 s (18 atoms, 75 k-points) to 60 s (36 atoms, 32 k-points, spin-polarised) on 4 vCPUs (AMD EPYC), summing to 2.2 min.", "r²SCAN+U single point, 2 runs (36 atoms, 32 k-points, spin-polarised, light settings): 11 to 19 s each on 16 vCPUs (AMD EPYC).", "r²SCAN+U single point with band energies, 2 runs (36 atoms, 96 k-points, spin-polarised): 40 s (bands at 29 k-points) and 1.9 min (bands at 55 k-points) on 16 vCPUs (AMD EPYC).", "Together these used 84 vCPU-minutes and 6 s of an H100."]}}